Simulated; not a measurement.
{"film": "amorphous GeS₂", "guest": "Pb", "charge": "0", "method": "Plane-wave PAW DFT in our DFT code, at Γ, in fixed periodic cells with one added atom of the guest. Many starts were proposed by a learned potential, and r²SCAN found every structure here, with a cutoff of 330 eV, coarse grids and a held total spin. Energies are single points at those structures, with a free spin and the program's search for lower electronic states, in r²SCAN, r²SCAN+rVV10 and PBEsol at 570 eV, and in HSE06 and DD-PBE0 at 510 eV. (The cutoffs are smooth, and the program's warnings quote their upper ends, 10% higher.) Another method may prefer another site, spin or path than r²SCAN's. DD-PBE0 is PBE0 with 1/ε∞ of exact exchange, here 0.23. A full shell with a wide gap was tested for a magnetic state only in r²SCAN. There is no spin–orbit coupling, and no thermal or zero-point term. A cell's highest filled and lowest empty Kohn–Sham levels are given where they lie at the guest, shifted for its images, which can put them outside the gap.", "cells": "The film is modelled by 6 periodic cells, with no surface, which were chosen from 10 for a low energy and a wide gap. First a learned NEP potential quenched them from the melt at a median rate of about 0.5 K/ps under 0.3 GPa, and the learned PET-MAD-S 1.6 annealed those. r²SCAN, in an earlier build of our DFT code, then aged each by keeping whichever of over 100 local disturbances lowered it, and r²SCAN+rVV10 relaxed it to zero stress. This record uses 2 of them. ", "check_against_measurements": "This film and charge haven't been checked. In the method's main check, which it missed, singly charged ions' barriers in SiO₂ and As₂Se₃ were about a quarter too low. Six looser comparisons were from 56% too low to 31% too high, and four disputed or doubtful measurements were missed by factors of 2 to 9.", "known_errors": "Cells' barriers scatter by a median 21% of their mean. A missed chain leaves a barrier too high, and a missed site too low. Searched twice as hard from another seed, 11 barriers under 2.8 eV moved by a mean of 7% (37% at worst). Higher ones are usually too high: 11 moved by a mean of 12% (39% at worst), mostly downwards. The RPA, at r²SCAN's structures, differed from 113 full shells' barriers by a mean of 4%, and VASP's r²SCAN from 14 barriers by 1%. In cells four times as large, 9 barriers at charge +1 moved by a mean of 1.4%, and 3 other saddles weren't found again. Real films have rarer and deeper traps, and other defects, than a few small cells do.", "film_alone": {"atoms_in_a_cell": {"Ge": 34, "S": 68}, "density_g_per_cm3": 2.77, "r²SCAN_permittivity_at_Γ_as_a_median_of_three_cells": {"static": 6.29, "optical": 4.33}, "flaws_summed_over_these_cells": {"Ge with 2 bonds": 3, "Ge with 3 bonds": 2}}, "definitions": "A cell's barrier is the highest top on the lowest chain of hops found that takes the guest from its lowest site to a site at least 10 Å away, and counts from the lowest site. The search, in r²SCAN, pulled the guest from the low sites in many directions, ran elastic bands between some of them, converged the saddles that mattered, and relaxed to both sides of each. The other methods were run only at the first site and r²SCAN's one or two highest tops, so they can miss their own highest. It's that atom's own barrier, with no field and no other defect. The charge is the whole cell's, and the barrier has no correction for its images. The film's strain energy is that of its atoms as they stand, with the guest taken away, over the untouched film. Its lasting change compares the last site with the first, each emptied and relaxed. Two of the film's atoms count as bonded up to 0.33 Å over their covalent radii's sum, unless both are Si, Ge, B or P and they share two or more N, O or C neighbours. A bond is listed as broken or made only if their distance also changes by over 0.5 Å, and a metal's contacts with metals, Si or Ge aren't listed.", "this_charge's_mean_energy_over_the_stablest_at_mid-gap_eV": {"r²SCAN": 0.0, "HSE06": 0.0}, "mean_barrier_eV": {"r²SCAN": 1.7, "r²SCAN+rVV10": 1.69, "PBEsol": 1.56, "HSE06": 1.83, "DD-PBE0": 1.83}, "methods_spread_percent_of_r²SCAN's": 16, "methods_agree_on_the_cells'_order": true, "rates": {"about": "log₁₀ of the rate a second of such a move, from each method's mean barrier, with an assumed prefactor of 10¹³ a second, no field, and the film and the charge unchanged. An error of 0.2 eV is 1.5 powers of ten at 400 °C.", "100 °C": {"r²SCAN": -10.0, "r²SCAN+rVV10": -9.8, "PBEsol": -8.1, "HSE06": -11.7, "DD-PBE0": -11.7, "r²SCAN's_slowest_and_fastest_cells": [-10.7, -9.2]}, "400 °C": {"r²SCAN": 0.3, "r²SCAN+rVV10": 0.3, "PBEsol": 1.3, "HSE06": -0.7, "DD-PBE0": -0.7, "r²SCAN's_slowest_and_fastest_cells": [-0.1, 0.7]}}, "by_cell": {"cell 1": {"search": "280 pulls and 9 bands met 129 sites and 33 converged saddles, in 11,205 force calls, of which the last 3,812 gained little or nothing.", "barrier_eV": {"r²SCAN": 1.75, "r²SCAN+rVV10": 1.75, "PBEsol": 1.58, "HSE06": 1.88, "DD-PBE0": 1.89}, "r²SCAN": {"lowest_site": {"film's_bonds_changed": {"broken": {"Ge–S": 1}}, "neighbours_Å": "S 2.75, S 2.94, S 3.01, S 3.01, S 3.09", "guest's_Bader_charge_e": 1.13, "cell's_moment_μB": 0, "film's_strain_energy_eV": 2.04, "atoms_within_3.6_Å_of_the_guest_xyz": "S 1.21 -1.82 1.67; S 2.26 -1.07 -1.54; S 1.95 1.97 1.15; S -1.70 0.89 2.32; S -2.05 -2.22 0.67; S -1.02 -1.37 -2.92"}, "highest_top": {"distance_from_the_lowest_site_Å": 3.1, "film's_bonds_changed_since_then": {"broken": {"Ge–S": 1}, "made": {"Ge–S": 1}}, "neighbours_Å": "S 2.91, S 2.94, S 2.98, S 3.02", "guest's_Bader_charge_e": 1.2, "cell's_moment_μB": 0, "film's_strain_energy_eV": 2.25, "atoms_within_3.6_Å_of_the_guest_xyz": "S -2.03 -1.19 -1.70; S 0.95 -2.51 1.18; S 1.80 0.82 2.24; S -0.66 2.94 -0.22; Ge 0.94 -1.10 2.94; S -1.30 -1.18 2.79; S 1.84 -0.95 -2.77"}, "hops": [{"top_eV": 1.75, "neighbours_at_the_top_Å": "S 2.91, S 2.94, S 2.98, S 3.02", "next_site_eV": 1.15, "neighbours_there_Å": "S 2.74, S 2.75, S 2.83, S 3.09", "guest_moves_Å": 6.4, "film's_largest_move_Å": 1.4, "lesser_sites_passed": 4}, {"top_eV": 1.39, "top_is": "the highest point of a pull or a band, as no saddle converged", "neighbours_at_the_top_Å": "S 2.73, S 2.83, S 2.84, S 2.86", "next_site_eV": 0.96, "neighbours_there_Å": "S 2.79, S 2.81, S 2.85, S 2.99", "guest_moves_Å": 2.6, "film's_largest_move_Å": 1.4}, {"top_eV": 1.69, "neighbours_at_the_top_Å": "S 2.77, S 2.81, S 2.92, S 2.97, S 2.98", "next_site_eV": 1.33, "neighbours_there_Å": "S 2.83, S 2.86, S 2.89, Ge 2.98", "guest_moves_Å": 6.9, "film's_largest_move_Å": 1.0, "lesser_sites_passed": 8}], "film's_bonds_changed_at_the_end": {"broken": {"Ge–S": 1}, "made": {"Ge–S": 1}}, "lasting_change_in_the_film_eV": 0.0}}, "cell 2": {"search": "116 pulls and 3 bands met 66 sites and 10 converged saddles, in 4,626 force calls, of which the last 3,720 gained little or nothing.", "barrier_eV": {"r²SCAN": 1.65, "r²SCAN+rVV10": 1.62, "PBEsol": 1.54, "HSE06": 1.78, "DD-PBE0": 1.78}, "r²SCAN": {"lowest_site": {"film's_bonds_changed": "none", "neighbours_Å": "S 2.80, S 2.81, S 3.04, S 3.05", "guest's_Bader_charge_e": 1.13, "cell's_moment_μB": 0, "film's_strain_energy_eV": 1.63, "atoms_within_3.6_Å_of_the_guest_xyz": "S -1.31 1.35 -2.07; S 2.18 0.82 -1.56; S -2.96 0.13 0.67; S 0.19 -1.80 -2.46; S -0.36 3.26 0.87; S 1.90 -2.70 0.85; Ge 0.48 0.36 -3.46; Ge -3.18 0.23 -1.50"}, "highest_top": {"distance_from_the_lowest_site_Å": 6.2, "film's_bonds_changed_since_then": "none", "neighbours_Å": "S 2.88, S 2.91, S 2.93, S 3.08", "guest's_Bader_charge_e": 1.17, "cell's_moment_μB": 0, "film's_strain_energy_eV": 2.21, "atoms_within_3.6_Å_of_the_guest_xyz": "S -2.25 1.19 -1.36; S 1.28 -2.44 0.92; S 1.23 1.85 -1.91; S 0.78 0.74 2.89; S 1.48 -1.85 -2.32; S -2.73 0.86 2.14; Ge -2.61 2.41 0.51"}, "hops": [{"top_eV": 0.78, "top_is": "the highest point of a pull or a band, as no saddle converged", "neighbours_at_the_top_Å": "S 2.62, S 2.74", "next_site_eV": 0.6, "neighbours_there_Å": "S 2.74, S 2.76, S 2.86", "guest_moves_Å": 3.7, "film's_largest_move_Å": 2.1}, {"top_eV": 0.96, "neighbours_at_the_top_Å": "S 2.64, S 2.87, S 2.95", "next_site_eV": 0.51, "neighbours_there_Å": "S 2.75, S 2.87, S 2.88, S 3.04", "guest_moves_Å": 0.9, "film's_largest_move_Å": 2.2}, {"top_eV": 1.65, "neighbours_at_the_top_Å": "S 2.88, S 2.91, S 2.93, S 3.08", "next_site_eV": 1.08, "neighbours_there_Å": "S 2.96, S 3.03, S 3.04, S 3.06, S 3.07", "guest_moves_Å": 5.6, "film's_largest_move_Å": 0.4}, {"top_eV": 1.49, "neighbours_at_the_top_Å": "S 2.90, S 2.93, S 3.06", "next_site_eV": 0.72, "neighbours_there_Å": "S 2.75, S 2.76, S 2.87", "guest_moves_Å": 4.6, "film's_largest_move_Å": 0.4, "lesser_sites_passed": 1}], "film's_bonds_changed_at_the_end": "none", "lasting_change_in_the_film_eV": 0.0}}}, "doubts": ["Some of these results are doubtful; see the notes after them."], "notes_on_the_results": {"doubts": ["At the lowest site in cell 1, the guest binds to or undoes a flaw of the cell's own (Ge with 2 bonds), which may hold some of the charge, and may be rarer in a real film."]}, "run_times": ["further relaxations at one charge, in r²SCAN at the searches' cutoff, in our DFT code, 2 runs (103 atoms): 109 to 111 s each on one H100.", "a stretch of the search for hops, in r²SCAN at the searches' cutoff, in our DFT code, 2 runs (103 atoms): 579 to 1,450 s each on one H100.", "single points in r²SCAN, with the search for lower states, in our DFT code, 6 runs (102 to 103 atoms): 208 to 2,979 s each on 8 vCPUs (AMD EPYC 9755).", "single points in r²SCAN, then r²SCAN+rVV10, then PBEsol, with the search for lower states, in our DFT code, 6 runs (103 atoms): 260 to 402 s each on 8 vCPUs (AMD EPYC 9755).", "single points in HSE06, then DD-PBE0, with the search for lower states, in our DFT code, 6 runs (103 atoms): 36 to 47 s each on one H100.", "relaxations of the film with the guest taken out, in r²SCAN at the searches' cutoff, in our DFT code, 2 runs (102 atoms): 474 to 798 s each on 4 vCPUs (AMD EPYC 9755)."]}